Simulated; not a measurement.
{"formula": "La2OSeF2", "space_group": "R-3m", "property": "point defect", "of": {"defect": "F on O's site"}, "method": {"name": "r²SCAN supercell at one k-point, searched from several starting structures in PBEsol, relaxed in VASP, given its energies by single points in our DFT code, corrected for its size, and set against HSE06's band edges", "program": "VASP 6.6.1 for the supercells' structures, with our DFT code for their energies, our DFT code for the band edges and the permittivity, and pydefect 0.10.1 for the correction", "known_error": "This sort of defect wasn't checked systematically, but donors' levels deeper than 0.1 eV were 0.4 eV from measured ones on average, and anion vacancies' 0.6 eV; formation energies were 0.5 eV off for Schottky and Frenkel pairs, nearly all in halides, and a like calculation of neutral oxygen vacancies was 0.8 eV off. All those tests but the oxygen vacancies' had VASP's energies for the supercells, and not our DFT code's. The cells weren't relaxed again in our DFT code, which would usually change the energies only slightly."}, "notes": ["Charges from +1 to −1 were calculated, in a supercell of 84 atoms whose images lie 11.0 Å apart. There, at one mean-value k-point, away from Γ, VASP relaxed ten defect structures with PBEsol, and then, with r²SCAN, the best at each charge that the defect held. A relaxation stops, often at its first step in the second functional, once it is predicted to gain under 4 meV more in the first or 8 meV in the second, and that gain is counted. One that runs out of steps may have up to 50 meV left. The size correction (after Kumagai and Oba) uses a static permittivity of 15.7 to 15.9 by axis.", "The remaining notes are on the crystal's structure and ground state.", "The gap in r²SCAN is typically 20 to 30% too narrow, by our tests."], "caution": "Some of these results are doubtful; see the notes after them.", "values": {"host_band_gap_eV": 3.76, "stable_charges": null, "transition_levels": [{"charges": "+1/0", "above_valence_band_eV": null, "below_conduction_band_eV": null}], "formation_energy_with_fermi_level_at_valence_band_top_eV": {"+1": -2.67, "0": null}, "formation_energy_with_fermi_level_in_mid_gap_eV": -0.79, "growth_for_these_energies": {"favours_the_defect": "most", "chemical_potentials_from_elements_at_0_K_eV": {"F": -5.59, "O": -5.59}, "in_equilibrium_with": ["solid La₂O₂Se from the Materials Project", "solid LaSe from the Materials Project", "solid LaOF from the Materials Project"]}, "opposite_growth": {"chemical_potentials_from_elements_at_0_K_eV": {"F": -4.21, "O": -2.82}, "in_equilibrium_with": ["solid La₂SeF₄ (structure by analogy)", "solid La₂O₂Se from the Materials Project", "solid LaOF from the Materials Project", "solid La₄O₄Se₃ from the Materials Project"], "adds_to_formation_energy_eV": 1.38}}, "structure": {"cell": {"a": 4.154, "c": 44.643}, "sites": [["La", "6c", 0, 0, 0.1332], ["La", "6c", 0, 0, 0.2934], ["O", "6c", 0, 0, 0.1862], ["Se", "6c", 0, 0, 0.4207], ["F", "6c", 0, 0, 0.0358], ["F", "6c", 0, 0, 0.348]], "relaxed_in": "r²SCAN", "starting_structure": "a calculated one from the Open Quantum Materials Database"}, "ground_state": {"method": "r²SCAN", "program": "our DFT code", "energy_above_hull_meV_per_atom": 16, "magnetic_order": "none"}, "notes_on_the_results": {"notes": ["Aligned by the mean electrostatic potential, HSE06's valence-band top lies 0.31 eV below r²SCAN's, and its conduction-band bottom 0.37 eV above r²SCAN's, whose gap is 3.08 eV with the supercell's settings. Unless it is said below, a deep level stays put while those edges move, so its depth changes by that edge's shift.", "The formation energies and levels are from single points in our DFT code with r²SCAN, at the same k-point, on the structures that VASP relaxed: the perfect cell's and the defect's at charges of +1, 0 and −1. The elements' energies are our DFT code's too, as the chemical potentials are. The structures, the spins, the orbitals that decide which states count and the trapped electron's binding are VASP's. So are r²SCAN's own gap and band edges above.", "The level (+1/0) isn't settled: at a charge of 0, the search for a trapped electron found only one that has at most a quarter of its orbital on any one atom, and whose depth this method can't give. Whatever that state's energy, the charges +1 and −1 cross 3.29 eV above the valence-band top and 0.47 eV below the conduction-band bottom, so the donor level is at least that deep.", "At a charge of +1, it has 4 La at 2.52 to 2.60 Å and 3 O at 2.91 Å, where O had 4 La at 2.37 to 2.48 Å and 3 O at 2.97 Å. At a charge of −1, it has 4 La at 2.48 to 2.62 Å and 1 O at 2.82 Å, where O had 4 La at 2.37 to 2.48 Å and 1 O at 2.97 Å.", "These energies put the crystal 2 meV per atom above its competing phases of other formulas, which is within the functional's error, so it is taken as level with them, which narrows the chemical potentials' range or fixes them.", "Much of the conduction-band bottom lies on La, whose 4f levels r²SCAN misplaces, so the defect's levels are less sure than usual.", "These further numbers aren't settled. A state at a charge of 0 isn't counted, since a carrier might trap itself more deeply. If it is counted, then by r²SCAN's own states, at +1, 0 and −1, (+1/0) lies 0.72 eV below the conduction-band bottom, and (0/−1) lies 0.21 eV below the conduction-band bottom. At a charge of 0 the search for a trapped electron found one that is bound by 0.67 eV, but only 15% of it lies on its leading atom. The distortion that traps the electron costs 0.74 eV, so that its light would peak at 2.36 eV.", "Whether a charge more negative than 0 is stable isn't known, since that turns on an energy that this method can't give.", "These numbers aren't settled, and are only for information. The charges that came out stable are +1 and −1. With the Fermi level at the valence-band top, the formation energy came out at 1.01 eV or less at a charge of 0 and 3.92 eV at −1. A bound isn't a run's energy, but that of the next charge with a weakly bound carrier added. Counted from the valence-band top, the runs put the level (+1/−1) at 3.29 eV.", "F₂ and O₂ are taken as no richer than at 1000 K and 1 bar, and all else is at 0 K. With the Fermi level less than 2.67 eV above the valence-band top its energy is below zero, so it would form until it had pushed the Fermi level back.", "Only the nearest neighbours are listed, so longer bonds may be left out. HSE06 often makes so wide a gap too narrow, by a few tenths of an eV or, in the widest, by over 2 eV, so levels may lie further from one edge or both than is given, and one just inside the true gap may be missed. The edges' error also passes into the formation energies of charged states, and of those with a shallow or localised carrier.", "The remaining notes are on the crystal's structure and ground state.", "The crystal lies 16 meV per atom above another structure of this formula, one from OQMD in space group P6_3/m."]}, "run_times": {"this_property": ["Our DFT code, r²SCAN single point, 5 runs: from 5 s (12 atoms, 49 k-points) to 1.7 min (84 atoms, 1 k-point, charged cell) on 4 vCPUs, summing to 4.5 min.", "Our DFT code, HSE06 single point with band energies (12 atoms, 25 k-points, bands at 3 k-points): 45 s on 16 vCPUs (AMD EPYC).", "Our DFT code, r²SCAN single point with band energies (12 atoms, 100 k-points, bands at 4 k-points): 11 s on 4 vCPUs (AMD EPYC).", "Our DFT code, r²SCAN DFPT Γ-point phonons, permittivity and Born charges with their ground state (12 atoms, 49 k-points, further k-points of its own for the field's response): 29 s on 16 vCPUs (AMD EPYC).", "pydefect, finite-size charge corrections, 16 runs: 2 to 4 s each on 4 vCPUs, summing to 36 s.", "Its runs, timed or not, include those on the perfect crystal, and any on an element, but not those behind its hull of competing phases."]}}